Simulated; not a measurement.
{"formula": "Ni2MnIn", "space_group": "Fm-3m", "property": "orbital make-up of the electronic states", "method": {"name": "r²SCAN, with Löwdin's projections of the states", "program": "our DFT code", "known_error": "In our tests on 61 crystals, our DFT code and VASP agreed within 0.05 eV on a centre and 1 point on a share nine times in ten, but another choice of orbitals often changes a share by 10 to 60% of itself, and typically moves a centre by 0.1 eV, or by 0.3 for an early metal's d and 0.7 for a metal's p."}, "notes": ["Our DFT code projects the states on free atoms' orbitals, made orthogonal by Löwdin's method, and our own script averages over energy, so counts and shares are approximate.", "A shell's centre is the mean energy of the middle 80% of its filled states, over all its element's atoms, and its marks are the means around their 10% and 90% points. Its count includes its share of the bonds, so a formally empty shell has one too.", "Energies are from the Fermi level, and states are counted down to −12 eV, or −17 for In 5s and In 5p. A shell may have gaps between its marks, so its centre is a mean and needn't be a level. Weight in a distant band can pull a mark far out, and the centre too.", "Densities of states are of both spins, and are converged to about 5%, except beside narrow peaks and in dips. Those at the Fermi level are averaged over about 0.1 eV, so beside a steep edge they take in its tail.", "The rest of the states lies in shells that aren't named, such as most elements' outer s, or in no orbital, as between the atoms. Most metals' empty p shells aren't projected on, so their neighbours' counts and shares take in part of that weight.", "These states are calculated without spin–orbit coupling, which would split In 5p.", "The remaining notes are on the crystal's structure and ground state.", "r²SCAN can give a metal moments that are too large, or that the real one lacks, and can choose the wrong order."], "caution": "The crystal's structure or ground state is in some doubt; see the notes after the results.", "structure": {"cell": {"a": 6.027}, "sites": [["Ni", "8c", 0.25, 0.25, 0.25], ["Mn", "4a", 0, 0, 0], ["In", "4b", 0.5, 0.5, 0.5]], "relaxed_in": "r²SCAN", "starting_structure": "a measured one from the Crystallography Open Database"}, "values": {"filled_shells": {"Ni 3d": {"electrons_per_atom": 8.9, "centre_eV": -2.09, "lower_mark_eV": -3.6, "upper_mark_eV": -1.1}, "Mn 3d": {"electrons_per_atom": 5.6, "centre_eV": -3.05, "lower_mark_eV": -4.5, "upper_mark_eV": -1.4}, "In 5s": {"electrons_per_atom": 1.3, "centre_eV": -6.93, "lower_mark_eV": -9.0, "upper_mark_eV": -3.0}, "In 5p": {"electrons_per_atom": 2.8, "centre_eV": -3.73, "lower_mark_eV": -6.5, "upper_mark_eV": -1.0}}, "states_at_the_fermi_level_per_eV_per_atom": 0.83, "mean_states_per_eV_per_atom_in_ranges_from_the_fermi_level": {"−1.5 to 0 eV": 0.8, "−0.3 to 0 eV": 0.67, "0 to 0.3 eV": 0.6, "0 to 1.5 eV": 0.46}, "shares_at_the_fermi_level_percent": {"Ni 3d": 68, "In 5p": 13, "Mn 3d": 9, "In 5s": 2, "the rest": 8}, "states_at_the_fermi_level_per_eV_per_atom_of_its_element": {"Ni 3d": 1.12, "Mn 3d": 0.3, "In 5s": 0.056, "In 5p": 0.43}}, "ground_state": {"method": "r²SCAN", "program": "our DFT code", "energy_above_hull_meV_per_atom": 49, "magnetic_order": "ferromagnetic"}, "notes_on_the_results": {"notes": ["Within 1.5 eV of the Fermi level the density of states, per eV and atom and averaged over about 0.1 eV, is highest (2.76) at the lower end of that range. Within 1.5 eV of the Fermi level it is lowest (0.28) at −0.45 eV.", "The remaining notes are on the crystal's structure and ground state.", "Another structure of this formula, one built by analogy with a form of Ni₂MnGa, in space group I4/mmm, lies 5 meV per atom below the crystal."]}, "run_times": {"this_property": ["Our DFT code, r²SCAN single point with density of states (4 atoms, 10×10×10 k-mesh, 19×19×19 k-mesh for the density of states, spin-polarised): 32 s on 4 vCPUs (AMD EPYC)."]}}